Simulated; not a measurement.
{"formula": "WSi2", "space_group": "P6_222", "property": "core-level shift in X-ray photoemission", "of": {"line": "W 4f", "reference": "tungsten, in space group 229"}, "method": {"name": "r²SCAN without spin–orbit coupling, with a core electron taken out of one atom in a supercell of 72 atoms, and the valence electrons relaxed (ΔSCF). Our own script subtracts the reference crystal's result", "program": "VASP 6.6.1, with our DFT code and pydefect 0.10.1 for a charged supercell's images", "known_error": "In our tests on 31 lines of mostly covalent crystals with a gap and no oxygen or halogen, it missed the measured shifts by 0.3 eV on average, usually too high, and by about 0.9 in diamond, AlN and ZnS, while in ionic oxides most shifts were about 1 eV too high."}, "notes": ["The hole leaves the supercell charged. The screening part includes a correction of +0.07 eV for its periodic images, with the electrons' permittivity of 25.5 to 26.4 that our DFT code gives in r²SCAN.", "Counted from the valence band's top, as the known error's measurements of such crystals are too, a shift tells as much of that top as of the atom's charge. Counted from the Fermi level, as most spectra are, the line would lie higher by up to that top's real distance from the conduction band. The top is r²SCAN's, whose error differs between kinds of state, so a small shift between two crystals with unlike tops may be the functional's.", "A positive shift is a higher binding energy than the reference's. The initial-state part is from the level's depth in the ground state, and the screening part is positive where the hole is screened less well than in the reference. Satellites, vibrations and surfaces are left out.", "The level's depth is from the crystal's own cell, and the screening part from two runs of the supercell with the same settings, with the hole and without. There the hole's atom is a species of its own, and the others may have softer PAW files.", "The reference was calculated at its measured structure.", "The remaining notes are on the crystal's structure and ground state.", "A real form can lie above another if it is made at high pressure or temperature. DFT can also misrank two forms, as r²SCAN puts rutile above anatase, and hcp Co above bcc.", "In an intermetallic compound, boride, carbide or silicide of a transition metal, the gap in r²SCAN can be too wide as well as too narrow."], "values": {"binding_energy_from_the_valence_band_top_eV": 31.62, "binding_energy_shift_eV": 0.22, "initial_state_part_eV": 0.14, "screening_part_eV": 0.08, "counted_from": "the valence band's top", "reference_counted_from": "the Fermi level"}, "structure": {"cell": {"a": 4.58, "c": 6.609}, "sites": [["W", "3c", 0.5, 0, 0], ["Si", "6i", 0.1636, 0.3272, 0]], "relaxed_in": "r²SCAN", "starting_structure": "a calculated one from the Materials Project"}, "ground_state": {"method": "r²SCAN", "program": "our DFT code", "energy_above_hull_meV_per_atom": 72, "magnetic_order": "none"}, "notes_on_the_results": {"notes": ["The remaining notes are on the crystal's structure and ground state.", "The crystal lies 72 meV per atom above another structure of this formula, a measured one (COD 1532195) in space group I4/mmm."]}, "run_times": {"this_property": ["Our DFT code, r²SCAN DFPT permittivity and Born charges with their ground state (9 atoms, 384 k-points, 1,152-point k-mesh for the density and further k-points of its own for the field's response): 18 s on 16 vCPUs (AMD EPYC).", "pydefect, image-charge correction: 1 s on 4 vCPUs (Intel Xeon).", "Its runs, timed or not, include those on its reference."]}}